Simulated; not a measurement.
{"formula": "ZrMn4Ni15", "space_group": "P4/mmm", "property": "magnetocrystalline anisotropy and orbital moments", "method": {"name": "r²SCAN with spin–orbit coupling, in the projected form, by second variation, summed by tetrahedra", "program": "dft", "known_error": "On 20 ferromagnetic metals in our tests, given their measured structures and orders, it had the measured easy direction for 16 and the anisotropy constant within a factor of two for 10, but another order can reverse its sign. r²SCAN has no unique form for spins that can tilt. On 60 random magnets with small cells, in the DFT code but with smearing, older PAW data and coarser k-meshes, the spin–orbit part in its multicollinear form, which we trust less, differed from the projected form's by a median of 21%, and had the other sign for 6. In the projected form, second variation came within 10% of self-consistent runs for 56 of the 58 of those that had both."}, "notes": ["These values belong to the calculated collinear order, which may well not be the real one, and another order would have others.", "The anisotropy is for 0 K, and includes the dipolar energy. We haven't tested the orbital moments against measurements.", "An element's sites are numbered as they come in the structure.", "The remaining notes are on the crystal's structure and ground state.", "r²SCAN can give a metal moments that are too large, or that the real one lacks, and can choose the wrong order."], "caution": "The crystal's structure or ground state is in some doubt; see the notes after the results.", "structure": {"cell": {"a": 3.597, "c": 17.82}, "sites": [["Zr", "1a", 0, 0, 0], ["Mn", "2g", 0, 0, 0.207], ["Mn", "2g", 0, 0, 0.4021], ["Ni", "1c", 0.5, 0.5, 0], ["Ni", "2e", 0, 0.5, 0.5], ["Ni", "2h", 0.5, 0.5, 0.2052], ["Ni", "2h", 0.5, 0.5, 0.4019], ["Ni", "4i", 0, 0.5, 0.1079], ["Ni", "4i", 0, 0.5, 0.3041]], "relaxed_in": "r²SCAN", "starting_structure": "a calculated one from the Alexandria database"}, "values": {"anisotropy_constant_MJ_per_m3": -0.12, "anisotropy_energy_meV_per_magnetic_atom": -0.013, "easy_plane_at_right_angles_to": "c", "direction_is_clear_of_the_k_point_error": true, "field_that_turns_it_out_of_the_plane_T": 0.28, "spin_magnetisation_T": 1.12, "orbital_moments_μB": {"spins along c": {"Mn1": 0.014, "Mn2": 0.013, "Ni2": 0.038, "Ni3": 0.032, "Ni4": 0.04, "Ni5": 0.021, "Ni6": 0.039}, "spins along a": {"Mn1": 0.013, "Mn2": 0.012, "Ni2": 0.036, "Ni3": 0.035, "Ni4": 0.04, "Ni5": 0.016, "Ni6": 0.038}}}, "ground_state": {"method": "r²SCAN", "program": "dft", "energy_above_hull_meV_per_atom": 22, "magnetic_order": "ferromagnetic", "kind_of_order_is_decided_in_this_method": false}, "notes_on_the_results": {"notes": ["Spin–orbit coupling is added to the collinear state by second variation. In r²SCAN the spin moments within atomic spheres are Zr −0.10, Mn1 3.61, Mn2 3.54, Ni2 0.75, Ni3 0.66, Ni4 0.76, Ni5 0.38, Ni6 0.76 μB. The magnetic atoms are taken to be those of Mn1, Mn2, Ni2, Ni3, Ni4 and Ni6.", "The spins lie in the plane at right angles to c. Along c they cost 0.0127 meV per magnetic atom more, so K = −0.123 MJ/m³, to within about 0.007 from the k-points and how they are summed.", "In meV per magnetic atom, the energy along a less that along c is made of −0.0001 from spin–orbit coupling in second variation with smearing, −0.0005 from removing the smearing and −0.0120 from the dipolar fields between the atoms (without a sample's shape). Half the change in each element's spin–orbit energy is Zr +0.0003, Mn +0.0021, Ni −0.0024. That splits what two elements cause together equally between them, and would add up to the first part if second order were exact. The shares leave out what removing the smearing adds, so they are at best a rough guide to which element causes the anisotropy.", "Orbital moments are means over a site's atoms, projected on orthogonalised (Löwdin) atomic orbitals, in second variation, and positive where parallel to the atom's spin.", "As a magnet it has no easy axis, and so no magnetic hardness.", "The dipolar part is summed over the spin density of the run without spin–orbit coupling. It leaves out each atom's field on itself, taking an atom to be all the points that lie nearest to it. With touching spheres as the atoms, it would be −0.0121 meV per magnetic atom, in place of −0.0120.", "In its projected form, r²SCAN sees the spin density only along the direction that is being tested, so a tilt of the spins away from that direction has no exchange field.", "By the DFT code's own check, second variation's spin–orbit part may be off even in sign, through terms of higher order in the coupling or too coarse a k-mesh.", "The finest k-mesh has 2,904 points. The directions' energies are summed on it by tetrahedra, which have no smearing but converge more slowly with the k-mesh. The density, the spin and orbital moments and the elements' shares have a Gaussian smearing of 0.1 eV. The PAW data and the cutoff, of 528 eV, are the defaults of the DFT code.", "The remaining notes are on the crystal's structure and ground state.", "The magnetic order is undecided, since the lowest states are too close to rank with confidence."]}, "run_times": {"this_property": ["r²SCAN single point (20 atoms, 363 k-points, spin-polarised): 46 s on 8 vCPUs (Intel Xeon).", "NumPy and SciPy, dipolar sum over the spin density: 10 s on 8 vCPUs (Intel Xeon).", "r²SCAN single point with force-theorem magnetic anisotropy, continued from the converged state (20 atoms, 363 k-points, 2,904-point k-mesh for the non-self-consistent bands, spin-polarised): 11 min on 8 vCPUs (Intel Xeon).", "Together these used 94 vCPU-minutes."]}}